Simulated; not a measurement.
{"formula": "Yb2Au3In5", "space_group": "Cmc2_1", "property": "Mössbauer parameters", "of": {"nucleus": "197Au"}, "method": {"name": "r²SCAN", "program": "dft", "known_error": "Those of linear gold(I) were 11 to 38% too small, and those of square-planar gold(III) up to 1.9 mm/s off, most of all where the measured one is near zero."}, "notes": ["Spin–orbit coupling is left out, which can move the gradients at and beside Yb, Au and In. In our tests it moved some heavy elements' by next to nothing, and Bi's in Bi₂Se₃ by over half.", "The line was fitted to shifts from −1.47 to +2.45 mm/s, so one outside that range may be further off.", "The remaining notes are on the crystal's structure and ground state.", "r²SCAN binds trivalent Yb too weakly, by about 0.6 eV for each Yb atom beyond its usual error, and divalent YbCl₂ by 0.4, in our tests against measurement. It also puts Yb's filled 4f levels too high, which narrows the gap of a compound of divalent Yb or closes it."], "caution": "The crystal's structure or ground state is in some doubt; see the notes after the results.", "values": {"sites": {"Au1": {"isomer_shift_mm_per_s": null, "quadrupole_splitting_mm_per_s": 1.8, "Vzz_1e21_V_per_m2": 16.9, "asymmetry": 0.05, "Vzz_axis": "at 87° to its shortest bond (to In)"}, "Au2": {"isomer_shift_mm_per_s": null, "quadrupole_splitting_mm_per_s": -0.67, "Vzz_1e21_V_per_m2": -6.2, "asymmetry": 0.33, "Vzz_axis": "along a"}, "Au3": {"isomer_shift_mm_per_s": null, "quadrupole_splitting_mm_per_s": 0.65, "Vzz_1e21_V_per_m2": 5.93, "asymmetry": 0.49, "Vzz_axis": "at 86° to its shortest bond (to In)"}}}, "structure": {"cell": {"a": 4.533, "b": 27.005, "c": 7.475}, "sites": [["Yb", "4a", 0, 0.0205, 0], ["Yb", "4a", 0, 0.3235, 0.0768], ["Au", "4a", 0, 0.1103, 0.7576], ["Au", "4a", 0, 0.2736, 0.5787], ["Au", "4a", 0, 0.4561, 0.7824], ["In", "4a", 0, 0.0992, 0.371], ["In", "4a", 0, 0.2058, 0.2848], ["In", "4a", 0, 0.2077, 0.871], ["In", "4a", 0, 0.3786, 0.5202], ["In", "4a", 0, 0.4462, 0.1671]], "relaxed_in": "r²SCAN", "starting_structure": "a calculated one from the Materials Project"}, "ground_state": {"method": "r²SCAN", "program": "dft", "energy_above_hull_meV_per_atom": 0, "magnetic_order": "none"}, "notes_on_the_results": {"notes": ["The parameters are for atoms at rest. Velocities are for the γ ray of 77.3 keV. The splitting has the sign of eQVzz, for the ground level's tabulated quadrupole moment Q of +547 mb (Stone, IAEA, INDC(NDS)-0833, 2021). A site's number counts its element's sites in the structure's order.", "At Au1 the isomer shift comes out as +4.29 mm/s.", "At Au2 the isomer shift comes out as +3.23 mm/s.", "At Au3 the isomer shift comes out as +3.89 mm/s.", "By Löwdin's projections in the DFT code, Au1's d orbitals hold 9.59 electrons, and dxy + dx²−y² − (dxz + dyz)/2 − dz² is −0.02, with z along the axis of Vzz; Au2's d orbitals hold 9.58 electrons, and dxy + dx²−y² − (dxz + dyz)/2 − dz² is +0.02, with z along the axis of Vzz; Au3's d orbitals hold 9.59 electrons, and dxy + dx²−y² − (dxz + dyz)/2 − dz² is 0.00, with z along the axis of Vzz. These counts move charge from anions to cations, so they compare only between sites with like neighbours, and to about 0.03 electron. A positive imbalance makes Vzz more positive, but uneven p orbitals, which aren't counted, often outweigh it.", "The isomer shift is against a source in Pt, from the density at the nucleus by a straight line that is fitted to the measured shifts of 12 sites. It misses those by nearly a fifth of their range, so the shift isn't given as a value.", "The remaining notes are on the crystal's structure and ground state.", "The crystal's relaxation moved far from the starting structure."]}, "run_times": {"this_property": ["r²SCAN single point with electric field gradients (20 atoms, 450 k-points): 69 s on 16 vCPUs (Intel Xeon).", "r²SCAN single point with electric field gradients on a coarser k-mesh as a check (20 atoms, 288 k-points): 8.0 min on 4 vCPUs (Intel Xeon).", "r²SCAN single point (20 atoms, 288 k-points): 2.1 min on 16 vCPUs (AMD EPYC).", "Together these used 85 vCPU-minutes."]}}